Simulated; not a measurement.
{"formula": "Ag2BiInS4", "space_group": "Pmn2_1", "property": "band gap", "method": {"name": "HSE06, without phonons or spin–orbit coupling, but for the values that name the coupling", "program": "dft", "known_error": "In our tests on 56 compounds of Tl, Pb or Bi, HSE06 without spin–orbit coupling missed the measured gap by 0.5 eV on average, and was usually too wide."}, "notes": ["HSE06's band edges were sought on its k-mesh, at points where the ground state's bands lie at or near their edges, and where its own levels pointed to a narrower gap. So a place that symmetry doesn't fix is usually taken from those bands, and is only rough.", "The change that spin–orbit coupling makes to the gap is from HSE06 made self-consistent with it.", "In our tests on 16 gaps under 4 eV, HSE06 with the coupling was 0.2 eV narrower than measured on average, and it can be 1 eV narrower in an ionic crystal.", "Coordinates of k are in the reciprocal axes of the conventional cell."], "structure": {"cell": {"a": 9.318, "b": 6.651, "c": 6.427}, "sites": [["Ag", "4b", 0.2557, 0.1907, 0], ["Bi", "2a", 0, 0.2741, 0.4865], ["In", "2a", 0, 0.6592, 1.0076], ["S", "2a", 0, 0.3036, 0.8916], ["S", "2a", 0, 0.6571, 0.3984], ["S", "4b", 0.2211, 0.8192, 0.8943]], "relaxed_in": "r²SCAN+rVV10", "starting_structure": "a calculated one from the Alexandria database"}, "values": {"band_gap_eV": 1.9, "gap_type": "indirect", "valence_top_at": "zone-boundary point k = (0, 0.5, 0)", "conduction_bottom_at": "near k = (0, 0.48, 0.4)", "least_direct_gap_eV": 2.17, "least_direct_gap_at": "near k = (0, 0.48, 0.4)", "band_gap_with_spin_orbit_eV": 1.68, "least_direct_gap_with_spin_orbit_eV": 1.95}, "ground_state": {"method": "r²SCAN+rVV10", "program": "dft", "energy_above_hull_meV_per_atom": 76, "band_gap_eV": 1.27, "band_gap_with_spin_orbit_eV": 1.08, "magnetic_order": "none"}, "run_times": {"this_property": ["HSE06 single point with band energies (16 atoms, 54 k-points, bands at 8 k-points): 34 s on 32 vCPUs (AMD EPYC).", "HSE06 single point with band energies (16 atoms, 12 k-points, bands at 1 k-point): 20 s on 16 vCPUs (AMD EPYC).", "HSE06+SOC single point with band energies (16 atoms, 12 k-points, bands at 1 k-point): 60 s on 32 vCPUs (AMD EPYC).", "Together these used 55 vCPU-minutes."]}}